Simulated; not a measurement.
{"formula": "Sc2NiSi2", "space_group": "P4/mbm", "property": "orbital make-up of the electronic states", "method": {"name": "r²SCAN, with Löwdin's projections of the states", "program": "our DFT code", "known_error": "In our tests on 61 crystals, our DFT code and VASP agreed within 0.05 eV on a centre and 1 point on a share nine times in ten, but another choice of orbitals often changes a share by 10 to 60% of itself, and typically moves a centre by 0.1 eV, or by 0.3 for an early metal's d and 0.7 for a metal's p."}, "notes": ["Our DFT code projects the states on free atoms' orbitals, made orthogonal by Löwdin's method, and our own script averages over energy, so counts and shares are approximate.", "A shell's centre is the mean energy of the middle 80% of its filled states, over all its element's atoms, and its marks are the means around their 10% and 90% points. Its count includes its share of the bonds, so a formally empty shell has one too.", "Energies are from the Fermi level, and states are counted down to −12 eV, or −17 for Sc 3d and Si 3p. A shell may have gaps between its marks, so its centre is a mean and needn't be a level. Weight in a distant band can pull a mark far out, and the centre too.", "Densities of states are of both spins, and are converged to about 5%, except beside narrow peaks and in dips. Those at the Fermi level are averaged over about 0.1 eV, so beside a steep edge they take in its tail.", "The rest of the states lies in shells that aren't named, such as most elements' outer s, or in no orbital, as between the atoms. Most metals' empty p shells aren't projected on, so their neighbours' counts and shares take in part of that weight.", "The d shell of Sc is wide enough to take in part of the neighbours' states, so its weight in the filled states and at the Fermi level can be too high."], "caution": "The crystal's structure or ground state is in some doubt; see the notes after the results.", "structure": {"cell": {"a": 6.126, "c": 4.23}, "sites": [["Sc", "4g", 0.1706, 0.6706, 0], ["Ni", "2b", 0, 0, 0.5], ["Si", "4h", 0.3596, 0.8596, 0.5]], "relaxed_in": "r²SCAN", "starting_structure": "a calculated one from the Alexandria database"}, "values": {"filled_shells": {"Sc 3d": {"electrons_per_atom": 2.0, "centre_eV": -1.88, "lower_mark_eV": -6.0, "upper_mark_eV": -0.3}, "Ni 3d": {"electrons_per_atom": 8.8, "centre_eV": -2.22, "lower_mark_eV": -3.5, "upper_mark_eV": -1.2}, "Si 3p": {"electrons_per_atom": 3.1, "centre_eV": -3.29, "lower_mark_eV": -6.6, "upper_mark_eV": -1.3}}, "states_at_the_fermi_level_per_eV_per_atom": 0.41, "mean_states_per_eV_per_atom_in_ranges_from_the_fermi_level": {"−1.5 to 0 eV": 0.57, "−0.3 to 0 eV": 0.51, "0 to 0.3 eV": 0.42, "0 to 1.5 eV": 0.41}, "shares_at_the_fermi_level_percent": {"Sc 3d": 57, "Ni 3d": 18, "Si 3p": 11, "the rest": 13}, "states_at_the_fermi_level_per_eV_per_atom_of_its_element": {"Sc 3d": 0.59, "Ni 3d": 0.37, "Si 3p": 0.12}}, "ground_state": {"method": "r²SCAN", "program": "our DFT code", "energy_above_hull_meV_per_atom": 82, "magnetic_order": "none"}, "notes_on_the_results": {"notes": ["Within 1.5 eV of the Fermi level the density of states, per eV and atom and averaged over about 0.1 eV, is highest (1.08) at the lower end of that range. Within 1.5 eV of the Fermi level it is lowest (0.23) at +0.80 eV.", "The remaining notes are on the crystal's structure and ground state.", "Another structure of this formula, one built by analogy with a form of Sc₂FeSi₂, in space group C2/m, lies 78 meV per atom below the crystal."]}, "run_times": {"this_property": ["Our DFT code, r²SCAN single point with density of states (10 atoms, 324 k-points, 1,936-point k-mesh for the density of states): 9 s on 16 vCPUs (AMD EPYC)."]}}